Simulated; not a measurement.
{"series": "Crystals in P4_132 with 12 Mo, 4 N and 8 X in the primitive cell: Hall coefficients", "what_changes": "the element X, and at times its site or the structure's type", "about": "These values are gathered from the members' own records, and the series may have further members that aren't given here. A pair of members is compared in the methods that have both. The methods disagree on it if two put it in opposite orders, each by more than any stated margin, and it's otherwise too close to tell if one is within that margin. Signs are counted likewise. A percentage is null where the mean size is within the margin. Agreement between methods doesn't show that they're right.", "quantities": [{"quantity": "the mean weak-field Hall coefficient at 295 K, for equal mean free paths, in 1e-10 m³/C", "methods_and_checks": ["Plane-wave PAW DFT, on perfect crystals at zero pressure, some of which may really be disordered, or stable only at another pressure or temperature. The main method is r²SCAN. Every method takes the main one's 0 K lattice. The transport is semiclassical, and the scattering isn't calculated: all states are assumed to have equal paths. The mean is a third of the Hall tensor's trace, and is negative for electrons. Our Hall coefficients missed their lab check, which was fixed beforehand for equal paths. In 15 nonmagnetic compounds at room temperature, two of them silicides and none an aluminide, the main method's differed from the measured ones by a median 59%, with one sign wrong, and 5 of 14 elements' signs were wrong too. For equal times the compounds' differed by 57%, with no sign wrong. With the phonons' own scattering they differed by 39%, with no sign wrong, in the 14 that gave a value. Most of the measurements are of films or were read off figures, and three doubtful ones were left out. Other studies of three of our worst misses, which we looked for only afterwards, differ from those used by up to tenfold and lie nearer to ours, so these figures may overstate our errors up to twofold."], "members": [{"member": "Mo3Ni2N (P4_132)", "note": "In HSE06 the program warned of a possible lower state, with a gap or unpaired spins, though true metals can get that warning too. None was searched for. At 0 K, finer settings move r²SCAN's Hall tensor for equal paths by over 5% of its largest component. In r²SCAN its bands' parts of the mean Hall coefficient for equal paths nearly cancel, so unequal scattering could change even its sign. In r²SCAN with spin–orbit coupling the Hall tensor's terms change sharply with energy, which our row of energies may not resolve, so at 295 K it may be 10% off or more.", "r²SCAN": 1.16, "PBEsol": 0.743, "LAK": 2.45, "HSE06": 4.25, "r²SCAN with spin–orbit coupling": 3.49}, {"member": "Mo3Pd2N (P4_132)", "note": "In HSE06 the program warned of a possible lower state, with a gap or unpaired spins, though true metals can get that warning too. None was searched for. The mean Hall coefficient's sign depends on the scattering: r²SCAN's for equal paths is the opposite of that for equal times, and so may be wrong. In r²SCAN its bands' parts of the mean Hall coefficient for equal paths nearly cancel, so unequal scattering could change even its sign. In HSE06 and r²SCAN with spin–orbit coupling the Hall tensor's terms change sharply with energy, which our row of energies may not resolve, so at 295 K it may be 10% off or more.", "r²SCAN": 2.77, "PBEsol": -0.605, "LAK": 6.53, "HSE06": 11.8, "r²SCAN with spin–orbit coupling": 5.21}, {"member": "Mo3Pt2N (P4_132)", "note": "In HSE06 the program warned of a possible lower state, with a gap or unpaired spins, though true metals can get that warning too. None was searched for. In r²SCAN its bands' parts of the mean Hall coefficient for equal paths nearly cancel, so unequal scattering could change even its sign. In PBEsol the Hall tensor's terms change sharply with energy, which our row of energies may not resolve, so at 295 K it may be 10% off or more.", "r²SCAN": -1.83, "PBEsol": -12.3, "LAK": 3.66, "HSE06": 17.4, "r²SCAN with spin–orbit coupling": -5.39}], "agreement": {"margin": 0.05, "all methods": {"on_each_member's_sign": {"agree": 1, "disagree": 2}, "on_each_pair's_order": {"agree": 0, "disagree": 3}}, "PBEsol against r²SCAN": {"on_each_member's_sign": {"agree": 2, "disagree": 1}, "on_each_pair's_order": {"agree": 2, "disagree": 1}, "mean_difference": -4.75, "mean_absolute_difference_as_percent_of_the_mean_size": 247.6, "mean_absolute_difference_in_changes_between_members_as_percent_of_their_mean_size": 218.5}, "LAK against r²SCAN": {"on_each_member's_sign": {"agree": 2, "disagree": 1}, "on_each_pair's_order": {"agree": 2, "disagree": 1}, "mean_difference": 3.51, "mean_absolute_difference_as_percent_of_the_mean_size": 183.0, "mean_absolute_difference_in_changes_between_members_as_percent_of_their_mean_size": 91.3}, "HSE06 against r²SCAN": {"on_each_member's_sign": {"agree": 2, "disagree": 1}, "on_each_pair's_order": {"agree": 1, "disagree": 2}, "mean_difference": 10.4, "mean_absolute_difference_as_percent_of_the_mean_size": 544.3, "mean_absolute_difference_in_changes_between_members_as_percent_of_their_mean_size": 350.9}, "r²SCAN with spin–orbit coupling against r²SCAN": {"on_each_member's_sign": {"agree": 3, "disagree": 0}, "on_each_pair's_order": {"agree": 3, "disagree": 0}, "mean_difference": 0.403, "mean_absolute_difference_as_percent_of_the_mean_size": 144.6, "mean_absolute_difference_in_changes_between_members_as_percent_of_their_mean_size": 130.4}}}, {"quantity": "the mean weak-field Hall coefficient at 295 K, for equal relaxation times, in 1e-10 m³/C", "methods_and_checks": ["Plane-wave PAW DFT, on perfect crystals at zero pressure, some of which may really be disordered, or stable only at another pressure or temperature. The main method is r²SCAN. Every method takes the main one's 0 K lattice. The transport is semiclassical, and the scattering isn't calculated: all states are assumed to have equal times. The mean is a third of the Hall tensor's trace, and is negative for electrons. Our Hall coefficients missed their lab check, which was fixed beforehand for equal paths. In 15 nonmagnetic compounds at room temperature, two of them silicides and none an aluminide, the main method's differed from the measured ones by a median 59%, with one sign wrong, and 5 of 14 elements' signs were wrong too. For equal times the compounds' differed by 57%, with no sign wrong. With the phonons' own scattering they differed by 39%, with no sign wrong, in the 14 that gave a value. Most of the measurements are of films or were read off figures, and three doubtful ones were left out. Other studies of three of our worst misses, which we looked for only afterwards, differ from those used by up to tenfold and lie nearer to ours, so these figures may overstate our errors up to twofold."], "members": [{"member": "Mo3Ni2N (P4_132)", "note": "In HSE06 the program warned of a possible lower state, with a gap or unpaired spins, though true metals can get that warning too. None was searched for. At 0 K, finer settings move r²SCAN's Hall tensor for equal paths by over 5% of its largest component. In r²SCAN its bands' parts of the mean Hall coefficient for equal paths nearly cancel, so unequal scattering could change even its sign. In r²SCAN with spin–orbit coupling the Hall tensor's terms change sharply with energy, which our row of energies may not resolve, so at 295 K it may be 10% off or more.", "r²SCAN": 1.7, "PBEsol": 2.19, "LAK": 2.37, "HSE06": 1.02, "r²SCAN with spin–orbit coupling": 2.93}, {"member": "Mo3Pd2N (P4_132)", "note": "In HSE06 the program warned of a possible lower state, with a gap or unpaired spins, though true metals can get that warning too. None was searched for. The mean Hall coefficient's sign depends on the scattering: r²SCAN's for equal paths is the opposite of that for equal times, and so may be wrong. In r²SCAN its bands' parts of the mean Hall coefficient for equal paths nearly cancel, so unequal scattering could change even its sign. In HSE06 and r²SCAN with spin–orbit coupling the Hall tensor's terms change sharply with energy, which our row of energies may not resolve, so at 295 K it may be 10% off or more.", "r²SCAN": -3.23, "PBEsol": -4.33, "LAK": -1.88, "HSE06": 5.63, "r²SCAN with spin–orbit coupling": -2.19}, {"member": "Mo3Pt2N (P4_132)", "note": "In HSE06 the program warned of a possible lower state, with a gap or unpaired spins, though true metals can get that warning too. None was searched for. In r²SCAN its bands' parts of the mean Hall coefficient for equal paths nearly cancel, so unequal scattering could change even its sign. In PBEsol the Hall tensor's terms change sharply with energy, which our row of energies may not resolve, so at 295 K it may be 10% off or more.", "r²SCAN": -10.1, "PBEsol": -19.3, "LAK": -0.384, "HSE06": 22.0, "r²SCAN with spin–orbit coupling": -9.1}], "agreement": {"margin": 0.05, "all methods": {"on_each_member's_sign": {"agree": 1, "disagree": 2}, "on_each_pair's_order": {"agree": 0, "disagree": 3}}, "PBEsol against r²SCAN": {"on_each_member's_sign": {"agree": 3, "disagree": 0}, "on_each_pair's_order": {"agree": 3, "disagree": 0}, "mean_difference": -3.27, "mean_absolute_difference_as_percent_of_the_mean_size": 71.8, "mean_absolute_difference_in_changes_between_members_as_percent_of_their_mean_size": 82.1}, "LAK against r²SCAN": {"on_each_member's_sign": {"agree": 3, "disagree": 0}, "on_each_pair's_order": {"agree": 2, "disagree": 1}, "mean_difference": 3.91, "mean_absolute_difference_as_percent_of_the_mean_size": 78.1, "mean_absolute_difference_in_changes_between_members_as_percent_of_their_mean_size": 76.7}, "HSE06 against r²SCAN": {"on_each_member's_sign": {"agree": 1, "disagree": 2}, "on_each_pair's_order": {"agree": 0, "disagree": 3}, "mean_difference": 13.4, "mean_absolute_difference_as_percent_of_the_mean_size": 277.0, "mean_absolute_difference_in_changes_between_members_as_percent_of_their_mean_size": 277.8}, "r²SCAN with spin–orbit coupling against r²SCAN": {"on_each_member's_sign": {"agree": 3, "disagree": 0}, "on_each_pair's_order": {"agree": 3, "disagree": 0}, "mean_difference": 1.09, "mean_absolute_difference_as_percent_of_the_mean_size": 21.8, "mean_absolute_difference_in_changes_between_members_as_percent_of_their_mean_size": 1.9}}}, {"quantity": "the transverse magnetoresistance at 295 K, in 10 T and for a path of 10 nm, in %", "methods_and_checks": ["Plane-wave PAW DFT, on perfect crystals at zero pressure, some of which may really be disordered, or stable only at another pressure or temperature. The main method is r²SCAN. Every method takes the main one's 0 K lattice. The transport is semiclassical, and the scattering isn't calculated: all states are assumed to have equal paths. It's a mean over three axes at right angles, and has no lab check."], "members": [{"member": "Mo3Ni2N (P4_132)", "note": "In HSE06 the program warned of a possible lower state, with a gap or unpaired spins, though true metals can get that warning too. None was searched for.", "r²SCAN": 2.6, "PBEsol": 2.7, "LAK": 2.6, "HSE06": 2.5, "r²SCAN with spin–orbit coupling": 3.4}, {"member": "Mo3Pd2N (P4_132)", "note": "In HSE06 the program warned of a possible lower state, with a gap or unpaired spins, though true metals can get that warning too. None was searched for.", "r²SCAN": 3.7, "PBEsol": 3.6, "LAK": 3.8, "HSE06": 3.7, "r²SCAN with spin–orbit coupling": 4.4}, {"member": "Mo3Pt2N (P4_132)", "note": "In HSE06 the program warned of a possible lower state, with a gap or unpaired spins, though true metals can get that warning too. None was searched for.", "r²SCAN": 3.8, "PBEsol": 3.9, "LAK": 3.7, "HSE06": 3.2, "r²SCAN with spin–orbit coupling": 4.3}], "agreement": {"margin": 0.01, "all methods": {"on_each_member's_sign": {"agree": 3, "disagree": 0}, "on_each_pair's_order": {"agree": 2, "disagree": 1}}, "PBEsol against r²SCAN": {"on_each_member's_sign": {"agree": 3, "disagree": 0}, "on_each_pair's_order": {"agree": 3, "disagree": 0}, "mean_difference": 0.0333, "mean_absolute_difference_as_percent_of_the_mean_size": 3.0, "mean_absolute_difference_in_changes_between_members_as_percent_of_their_mean_size": 16.7}, "LAK against r²SCAN": {"on_each_member's_sign": {"agree": 3, "disagree": 0}, "on_each_pair's_order": {"agree": 2, "disagree": 1}, "mean_difference": 0.0, "mean_absolute_difference_as_percent_of_the_mean_size": 2.0, "mean_absolute_difference_in_changes_between_members_as_percent_of_their_mean_size": 16.7}, "HSE06 against r²SCAN": {"on_each_member's_sign": {"agree": 3, "disagree": 0}, "on_each_pair's_order": {"agree": 2, "disagree": 1}, "mean_difference": -0.233, "mean_absolute_difference_as_percent_of_the_mean_size": 6.9, "mean_absolute_difference_in_changes_between_members_as_percent_of_their_mean_size": 50.0}, "r²SCAN with spin–orbit coupling against r²SCAN": {"on_each_member's_sign": {"agree": 3, "disagree": 0}, "on_each_pair's_order": {"agree": 2, "disagree": 1}, "mean_difference": 0.667, "mean_absolute_difference_as_percent_of_the_mean_size": 19.8, "mean_absolute_difference_in_changes_between_members_as_percent_of_their_mean_size": 25.0}}}]}